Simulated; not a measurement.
{"formula": "LiMg(NH3)2(BH4)3", "space_group": "P6_3/m", "property": "electric field gradients and quadrupole couplings", "method": {"name": "r²SCAN", "program": "dft", "known_error": "In our tests on 74 crystals, 83 quadrupole couplings of various elements lay typically 10% from the measured ones, and within 25% four times in five, though small ones can be far off."}, "notes": ["The gradients are for atoms at rest. Vzz is the tensor's principal value of largest size. A coupling is the size of eQVzz/h, for the isotope's tabulated quadrupole moment Q (Stone, IAEA, INDC(NDS)-0833, 2021). A site's number counts its element's sites in the structure's order.", "Our tests had no ²H, and no ¹⁴N in a molecule. Where water or a CH₃, NH₃ or NH₄ group turns, a measured coupling is an average, and can be far smaller.", "The remaining notes are on the crystal's structure and ground state.", "The gap in r²SCAN is typically 20 to 30% too narrow, by our tests."], "structure": {"cell": {"a": 7.778, "c": 7.845}, "sites": [["Li", "2b", 0, 0, 0], ["Mg", "2c", "1/3", "2/3", 0.25], ["B", "6h", 0.0567, 0.3061, 0.25], ["N", "4f", "1/3", "2/3", 0.5205], ["H", "6h", 0.0313, 0.4496, 0.25], ["H", "6h", 0.1247, 0.7674, 0.25], ["H", "12i", 0.0221, 0.7881, 0.6216], ["H", "12i", 0.227, 0.6921, 0.5698]], "relaxed_in": "r²SCAN", "starting_structure": "a calculated one from the Open Quantum Materials Database"}, "values": {"sites": {"Li": {"Vzz_1e21_V_per_m2": 0.0}, "Mg": {"Vzz_1e21_V_per_m2": -3.19, "asymmetry": 0.0, "isotope": "25Mg", "quadrupole_coupling_size_MHz": 15.4, "highest_NQR_line_MHz": 4.61}, "B": {"Vzz_1e21_V_per_m2": 0.183, "asymmetry": 0.03, "Vzz_axis": "at right angles to c", "isotope": "11B", "quadrupole_coupling_size_MHz": 0.18, "highest_NQR_line_MHz": 0.09}, "N": {"Vzz_1e21_V_per_m2": -6.51, "asymmetry": 0.0, "isotope": "14N", "quadrupole_coupling_size_MHz": 3.22, "highest_NQR_line_MHz": 2.41}, "H1": {"Vzz_1e21_V_per_m2": 1.69, "asymmetry": 0.19, "isotope": "2H", "quadrupole_coupling_size_MHz": 0.117, "highest_NQR_line_MHz": 0.093}, "H2": {"Vzz_1e21_V_per_m2": 1.77, "asymmetry": 0.16, "isotope": "2H", "quadrupole_coupling_size_MHz": 0.122, "highest_NQR_line_MHz": 0.096}, "H3": {"Vzz_1e21_V_per_m2": 1.96, "asymmetry": 0.09, "isotope": "2H", "quadrupole_coupling_size_MHz": 0.135, "highest_NQR_line_MHz": 0.105}, "H4": {"Vzz_1e21_V_per_m2": 3.47, "asymmetry": 0.09, "isotope": "2H", "quadrupole_coupling_size_MHz": 0.24, "highest_NQR_line_MHz": 0.185}}}, "ground_state": {"method": "r²SCAN", "program": "dft", "energy_above_hull_meV_per_atom": 0, "magnetic_order": "none"}, "notes_on_the_results": {"notes": ["Among the atoms of B, Vzz lies along 3 different directions.", "By Löwdin's projections, B's p orbital along the axis of Vzz holds 0.95 electrons, and the two across it 0.95 each on average. These counts move charge from anions to cations, so they compare only between sites with like neighbours, and to about 0.03 electron. In our tests an imbalance of under 0.2 electron followed the gradient poorly.", "At Li, Vzz is under 0.005 in size, and is counted as zero.", "The remaining notes are on the crystal's structure and ground state.", "The crystal's relaxation began in space group P6_3 with 50 atoms in the primitive cell, and ended within 0.03 Å of the higher symmetry of space group P6_3/m."]}, "run_times": {"this_property": ["r²SCAN single point with electric field gradients (50 atoms, 5×5×5 k-mesh): 7 s on 16 vCPUs (AMD EPYC).", "r²SCAN single point (50 atoms, 5×5×5 k-mesh): 12 s on 16 vCPUs (AMD EPYC).", "Together these used 5.1 vCPU-minutes."]}}